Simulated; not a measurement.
{"material": "amorphous Ta₄₂Hf₃₀Sr₁₅Zr₁₃ oxide", "nominal_atomic_percent": {"Hf": 9.8, "O": 67.32, "Sr": 4.9, "Ta": 13.73, "Zr": 4.25}, "how_its_cells_were_made": "The learned potential PET-MAD-S 1.6 cooled 6 melts of about 102 atoms (starting temperature 4400 to 4500 K) at 96 to 99 K/ps, with its pressure corrected to DFT's, to 45% of their starting temperature, and then to 300 K in a few ps. VASP, in r²SCAN+rVV10 without spin, then relaxed each glass's atoms and volume at 0 K. Springs kept the hot anions from pairing. So fast a quench leaves more disorder than a real glass has, and the composition may really crystallise or unmix.", "cell": "Number 2 of 6. One cell's values scatter about the glass's.", "atoms_in_the_cell": {"Hf": 10, "O": 68, "Sr": 5, "Ta": 14, "Zr": 4}, "structure": {"method": "A learned potential's quench, last relaxed in r²SCAN+rVV10 by our DFT code.", "cubic_cell_side_angstrom": 11.043, "positions_angstrom": {"Hf": [[4.52, 1.91, 10.3], [10.06, 1.37, 2.44], [6.57, 0.13, 8.33], [6.75, 1.39, 2.9], [6.05, 7.35, 0.95], [4.97, 0.75, 5.54], [1.16, 4.36, 3.34], [4.16, 3.63, 7.4], [4.26, 4.64, 1.52], [1.49, 1.24, 8.92]], "O": [[8.59, 3.22, 10.24], [7.97, 3.49, 6.71], [2.89, 5.2, 7.42], [7.9, 10.85, 9.95], [3.24, 0.16, 2.25], [1.41, 1.84, 7.01], [5.4, 4.6, 8.63], [5.63, 2.11, 8.08], [5.51, 0.05, 3.81], [3.5, 5.31, 10.69], [2.2, 5.09, 1.81], [8.61, 1.4, 4.1], [7.58, 10.52, 2.26], [5.3, 0.03, 9.93], [4.89, 10.56, 7.14], [6.16, 3.13, 10.49], [0.0, 2.53, 9.67], [4.37, 5.02, 3.53], [10.08, 7.7, 2.27], [7.33, 7.49, 2.67], [2.37, 10.57, 8.48], [7.09, 9.3, 7.83], [10.78, 5.55, 6.95], [9.86, 10.3, 3.16], [6.63, 8.65, 5.13], [2.52, 0.95, 10.77], [9.58, 7.28, 9.4], [0.46, 2.68, 2.0], [0.4, 1.16, 4.3], [2.54, 7.41, 9.89], [1.7, 7.59, 6.79], [4.09, 6.97, 1.54], [10.71, 0.13, 9.07], [3.67, 2.77, 0.92], [7.99, 5.13, 8.72], [8.16, 1.64, 8.33], [6.29, 2.35, 4.74], [7.0, 0.47, 6.28], [9.18, 9.59, 5.54], [7.52, 5.08, 3.91], [8.4, 2.59, 2.02], [2.94, 0.16, 5.34], [5.48, 4.54, 6.02], [1.4, 6.12, 4.37], [9.54, 0.86, 0.58], [10.24, 4.83, 3.28], [1.0, 9.38, 3.93], [9.07, 7.23, 4.58], [1.89, 8.42, 1.45], [4.06, 8.68, 5.53], [0.71, 0.13, 1.7], [6.08, 5.35, 0.99], [5.83, 6.81, 7.28], [5.92, 3.28, 2.38], [6.08, 1.05, 1.0], [1.44, 3.81, 5.32], [3.2, 2.57, 8.91], [0.33, 6.4, 0.2], [5.58, 7.33, 10.09], [2.52, 2.59, 3.36], [4.03, 8.39, 8.1], [8.71, 5.77, 1.01], [0.62, 9.93, 6.56], [9.89, 0.92, 6.35], [10.54, 9.16, 0.27], [3.86, 2.47, 5.75], [5.37, 9.33, 1.02], [7.82, 8.5, 0.3]], "Sr": [[8.05, 5.96, 6.47], [3.38, 9.6, 10.43], [10.46, 4.92, 9.32], [3.75, 9.06, 3.22], [9.69, 9.26, 8.03]], "Ta": [[6.83, 10.41, 0.5], [10.76, 10.49, 5.08], [1.98, 1.91, 5.25], [2.21, 6.64, 0.51], [2.24, 1.5, 1.66], [1.4, 5.86, 6.23], [9.56, 7.56, 0.16], [7.15, 3.52, 8.73], [5.59, 8.56, 6.77], [8.97, 6.18, 3.06], [8.31, 1.76, 5.97], [9.52, 1.36, 9.86], [0.3, 9.31, 2.12], [5.87, 4.22, 4.26]], "Zr": [[4.31, 6.48, 8.94], [2.65, 9.43, 6.84], [7.53, 3.92, 0.86], [8.05, 9.01, 3.87]]}}, "density": {"method": "The volume that VASP's r²SCAN+rVV10 gave after the learned potential's quench.", "known_error": "It was 4% from the measured density (root mean square) in 45 oxide glasses and dense films.", "g_per_cm3": 7.66}, "thermal_conductivity": {"method": "Calculated by the harmonic theory of Allen and Feldman, in r²SCAN+rVV10 without spin, by our plane-wave PAW DFT code. That relaxed the cell's atoms again at its volume, to 0.003 eV/Å, and found its force constants by perturbation theory, at 500 eV and Γ. They were interpolated to 4×4×4 wavevectors, with the long-ranged forces of the Born charges. A mode's diffusivity sums its couplings to the others by the heat flux, and we gave that sum's delta function a Gaussian's standard deviation of 1.1 meV, which is four spacings of the lower half of the modes. The modes have Bose–Einstein statistics, and the structure is frozen at every temperature. Anharmonicity, the long free paths of sound waves, any electrons' heat and a film's interfaces are left out.", "known_error": "It usually reads low, and it failed its check on films. For about 55 bulk oxide glasses at room temperature, it gave a median 0.8 of the measured value, and 0.65 to 1.1 for eight in ten. About a quarter of those were measured as diffusivities, which we multiplied by our own heat capacities. For 19 oxide and nitride films the median was 0.8 too, but that range was 0.5 to 1.6, and it predicted the changes between one laboratory's films no better than assuming none. In–Zn and In–Ga–Zn oxides read 0.45 to 0.75, and no oxide of Hf or Zr could be checked. Other temperatures are nearly unchecked, and the cold values can be much lower still, as Si₃N₄'s was at 100 K.", "cautions": ["Some of these results are doubtful; see the notes after them."], "at_300_k_w_per_m_k": 0.771, "along_x_y_and_z_at_300_k_w_per_m_k": [0.788, 0.744, 0.781], "by_temperature_w_per_m_k": {"100 K": 0.407, "150 K": 0.543, "200 K": 0.644, "250 K": 0.718, "300 K": 0.771, "400 K": 0.839, "500 K": 0.877, "600 K": 0.9}, "notes_on_the_results": {"cautions": ["In this cell, some interpolated modes away from Γ are imaginary, and are left out."]}}, "dielectric_response": {"method": "Perturbation theory in r²SCAN+rVV10 by our DFT code, on a shifted 2×2×2 mesh, with the ions' part from the harmonic modes at Γ. One soft mode can dominate that part in a cell.", "known_error": "These weren't themselves checked against measurements. In 356 oxide cells both constants were a median 2% above those of a method in VASP, whose static constant erred by about 25% against measured oxides. That one was 1.6 to 1.8 times too high for five of nine films with much La or Zr, and only 0.4 to 0.6 of the four highest measured constants, those of Nb₂O₅, SrTa₂O₆, LaLuO₃ and a bismuth borate.", "electronic_dielectric_constant": 4.17, "static_dielectric_constant": 20.2, "mean_born_charges_e": {"Hf": 5.02, "O": -2.42, "Sr": 2.72, "Ta": 5.66, "Zr": 5.35}}, "run_times": ["r²SCAN+rVV10 relaxation, perturbation theory with a field and Allen–Feldman sums in our DFT code (101 atoms): 614 s on 16 vCPUs (AMD EPYC)."]}